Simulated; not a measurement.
{"title": "Cl(g) + H* → HCl(g), at a surface Ge atom on H-covered Ge(001)-2×1", "sort": "abstraction by a radical", "process": "epitaxy on Ge from the vapour, or its doping, pretreatment or contamination", "equation": "Cl(g) + H* → HCl(g)", "surface": "H-covered Ge(001)-2×1: rows of dimers, eight to a cell. Each dangling bond bears H. The site is a surface Ge atom. In the equation, * marks a group on the surface.", "molecules": ["atomic chlorine"], "series": [{"series": "abstraction by a radical, as the reaction changes (crystal: Ge; face: (001)-2×1; cover of the other sites: H; at a surface Ge atom)", "what_changes": "the reaction", "here": "Cl(g) + H* → HCl(g)"}, {"series": "abstraction by a radical, as the crystal changes (reaction: Cl(g) + H* → HCl(g); face: (001)-2×1; cover of the other sites: H)", "what_changes": "the crystal", "here": "Ge, at a surface Ge atom"}, {"series": "abstraction by a radical, as the face changes (reaction: Cl(g) + H* → HCl(g); crystal: Ge; cover of the other sites: H; at a surface Ge atom)", "what_changes": "the face", "here": "(001)-2×1"}, {"series": "abstraction by a radical, as the site's atoms change (reaction: Cl(g) + H* → HCl(g); crystal: Ge; face: (001)-2×1; cover of the other sites: H)", "what_changes": "the site's atoms", "here": "at a surface Ge atom"}], "method": {"slab": "The slab has 7 atomic layers, and was built at the bulk's r²SCAN+rVV10 lattice constants. Its lowest two layers are held, as is the underside's ending of H. The top's reconstruction and cover were chosen, and weren't tested against others. For this record DFT relaxed all but the 64 held atoms of the slab's 160 (Ge₁₁₂H₄₈), in a periodic cell of 16.00 by 16.00 Å at 90° (2.56 nm²) that is 27.5 Å high.", "dft": "Plane-wave PAW DFT in our DFT code, with a cutoff of 510 eV (around which the plane waves fade out), the single k-point (0.25, 0.25), Gaussian smearing of 0.02 eV and a dipole correction. Each gas is one molecule in a box, at the same cutoff. Structures were converged on r²SCAN+rVV10's own forces, to 0.03 eV/Å unless a doubt says otherwise, by our optimiser, in which a learned potential only chooses the next point. Each energy is then a single point with a search for lower electronic states, magnetic ones included. The values in HSE06-D3(BJ), rev-vdW-DF2 and RPBE are such single points on r²SCAN+rVV10's structures, and not those methods' own minima or saddles. RPBE has no dispersion term, so can put a state that dispersion binds, as it does a large adsorbed molecule, far too high.", "search": "Paths were searched with the potential PET-MAD (PET-MAD-S 1.6, learned from r²SCAN without spin), with D3(BJ) added. From 1 choice of reacting atoms it relaxed 105 poses with the bonds half made, tried to climb from 11 of them to saddles, and drove the bonds from 10 other starts, and found 13 paths, repeats included. One of the lowest paths was then tried in DFT. A lower path, or another reaction altogether, may exist. Any barrier between the gas and the path's start wasn't searched for in DFT.", "clusters": "A value “on a cluster” is the slab's in HSE06-D3(BJ), plus the named method's less HSE06-D3(BJ)'s on H26ClGe14, which is cut from each structure around the reacting atoms, with H on its 20 cut bonds. A gas is its own cluster. Those runs are our DFT code's, all-electron and scalar-relativistic, with the functionals in x2c-TZVPPall with added diffuse functions, and with no counterpoise correction. Whatever the cluster leaves out, such as most of a molecule's binding by dispersion, stays the hybrid's. As a test of the cut, the change from r²SCAN+rVV10 to HSE06-D3(BJ) in the reaction energy differs by 0.02 eV between cluster and slab, or 1% of that value.", "zero_point_terms": "They are harmonic, from the vibrations of 7 atoms at and around the reacting bonds, with all the others held. Each is for r²SCAN+rVV10's own states, and needn't suit a method whose value is between others. ", "warnings": "The optimiser's points go through the program's interface for dynamics, which can warn of a trajectory's energy whenever the search jumps to an unrelated structure. A real change of electronic state at a given structure shows against its single point, and is then listed as a doubt."}, "known_errors": ["This sort of step missed our check against measurements. Against 3 measured activation energies for an H atom to take hydrogen from silicon or diamond, with zero-point terms added and the lowest of our mechanisms for each, r²SCAN+rVV10 was off by 0.15 eV on average (131% of their mean size), and too low in each. Most of that error is diamond's, as silicon has almost no barrier.", "In 94 random steps of this kind, a second search with two to four times the tries found a path more than 0.1 eV lower, or one with no barrier, in 6, where barriers averaged 1.0 eV. Six slower ones hadn't ended, and neither search can find a mechanism that wasn't among its routes.", "On our structures, mostly of non-metals, VASP's single points repeated 133 of r²SCAN+rVV10's barriers to 0.008 eV on average (1% of their mean size), and 159 reaction energies to 0.012 eV (1%). A finer k-mesh moved such values by under 0.01 eV on average (under 1%), and by 0.17 eV at most.", "Energies are electronic ones, extrapolated to no smearing, with no zero-point, thermal or entropy terms and no spin–orbit coupling. They hold for this slab and coverage, and the slab's size wasn't varied for this case."], "doubts": ["Some of these results are doubtful; see the notes after them."], "reacting_bonds": {"site_and_mechanism": "the radical bonds to the H atom", "bonds_to_form": ["Cl161–H159"], "bonds_to_break": ["Ge11–H159"]}, "outcome": "No barrier was found along this path. DFT followed it downhill to the reacted state. It starts 0.47 eV below the reactants apart, with the gas's nearest atom 3.0 Å from one of the surface's. The gas can also stay whole, as the adsorbed complex, and the barrier from that is unknown. The path's largest rise is from the path's end to the products apart.", "values": [{"quantity": "barrier from the path's start to its end", "definition": "No saddle was found, in r²SCAN+rVV10. The other methods didn't test that.", "eV": {"r²SCAN+rVV10": 0.0}}, {"quantity": "largest rise", "definition": "Each method's own largest rise from one state to a later one, between the reactants and the products, among the states that it calculated, but for the adsorbed complex. In r²SCAN+rVV10 it's from the path's end to the products apart.", "eV": {"r²SCAN+rVV10": 0.24, "HSE06-D3(BJ)": 0.28, "rev-vdW-DF2": 0.21, "RPBE": 0.0, "ωB97M-V on a cluster": 0.21}, "agreement": "The slab's 3 methods with dispersion span 0.07 eV, or 29% of r²SCAN+rVV10's value.", "zero_point_term_to_add_eV": {"r²SCAN+rVV10": -0.02}}, {"quantity": "adsorption energy, with the surface already a radical", "definition": "The energy of the adsorbed complex less that of the reactants apart. In that state the surface already has unpaired spins, so the gas isn't merely adsorbed. Only places near the reacting sites were searched.", "eV": {"r²SCAN+rVV10": -1.83, "HSE06-D3(BJ)": -1.77, "rev-vdW-DF2": -1.89, "RPBE": -1.41, "ωB97M-V on a cluster": -1.76}, "agreement": "The slab's 3 methods with dispersion agree on the sign, and span 0.12 eV, or 7% of r²SCAN+rVV10's value. RPBE, without dispersion, has the same sign as r²SCAN+rVV10.", "zero_point_term_to_add_eV": {"r²SCAN+rVV10": 0.03}}, {"quantity": "reaction energy", "definition": "The energy of the products apart less that of the reactants apart. It's negative where the step releases energy. The surface after was relaxed from this path's end, and may not be in its lowest form.", "eV": {"r²SCAN+rVV10": -1.43, "HSE06-D3(BJ)": -1.42, "rev-vdW-DF2": -1.54, "RPBE": -1.54, "ωB97M-V on a cluster": -1.38}, "agreement": "The slab's 3 methods with dispersion agree on the sign, and span 0.12 eV, or 8% of r²SCAN+rVV10's value. RPBE, without dispersion, has the same sign as r²SCAN+rVV10.", "zero_point_term_to_add_eV": {"r²SCAN+rVV10": -0.02}}, {"quantity": "reaction energy before anything leaves", "definition": "The energy of the path's end less that of the reactants apart.", "eV": {"r²SCAN+rVV10": -1.67, "HSE06-D3(BJ)": -1.7, "rev-vdW-DF2": -1.76, "RPBE": -1.44, "ωB97M-V on a cluster": -1.59}, "agreement": "The slab's 3 methods with dispersion agree on the sign, and span 0.09 eV, or 5% of r²SCAN+rVV10's value. RPBE, without dispersion, has the same sign as r²SCAN+rVV10.", "zero_point_term_to_add_eV": {"r²SCAN+rVV10": 0.0}}, {"quantity": "desorption energy of what leaves", "definition": "The energy of the products apart less that of the path's end. It includes the surface's relaxation afterwards, and no barrier to it was searched for.", "eV": {"r²SCAN+rVV10": 0.24, "HSE06-D3(BJ)": 0.28, "rev-vdW-DF2": 0.21, "RPBE": -0.09, "ωB97M-V on a cluster": 0.21}, "agreement": "The slab's 3 methods with dispersion agree on the sign, and span 0.07 eV, or 29% of r²SCAN+rVV10's value. RPBE, without dispersion, has the opposite sign to r²SCAN+rVV10.", "zero_point_term_to_add_eV": {"r²SCAN+rVV10": -0.02}}], "notes": ["DFT's first path had no barrier, and ended on the surface, before anything left, at -1.67 eV from the reactants apart in r²SCAN+rVV10. It then tried the proposed paths whose products the potential put lower. That gave a path whose saddles and end reach -1.11 eV, and whose last energy, with any further reactions, is -1.43 eV. It was less sound or not clearly better, so this record gives the first. The first's last energy is -1.43 eV."], "states": {"about": "All of these are r²SCAN+rVV10's, unless a key names another method. An atom's number is its place in the cell, and a bonded neighbour is any atom within about 1.3 times the sum of the covalent radii, which at a saddle can be a mere contact. Energies count from the surface before the step, with any arriving gas far away. Stiff vibrations are the harmonic ones above 1300 cm⁻¹, of the atoms around the reacting bonds alone. Bader's charges are left out where their basins were doubtful, and on a slab with covalent bonds between like atoms, where their signs can mislead. Löwdin's are on another scale, and are too positive by the electrons that their orbitals miss, as their mean shows. Atoms' moments are Hirshfeld's. A slab's gap and edges are those of the whole thin slab at its k-points, surface states and underside included, so they aren't the material's own. Those points omit Γ, so they can overstate even the slab's gap, and serve only to compare states. Where a molecule has no bound empty level, its LUMO is a state of its box. The dipole is the whole cell's, and is positive where its positive end is on top.", "in_order": [{"state": "the surface before the step", "is": "a minimum", "lengths_Å": {"Ge11–H159": 1.54}, "stiff_vibrations_per_cm": [2048, 2054], "bonded_neighbours_Å": {"Ge11": "H159 1.54, Ge23 2.45, Ge27 2.45, Ge12 2.50", "H159": "Ge11 1.54"}, "loewdin_charges_e": {"Ge11": 0.1, "H159": -0.02, "mean of all atoms": 0.03}, "gap_eV": {"r²SCAN+rVV10": 1.78, "HSE06-D3(BJ)": 2.17}, "band_edges_from_the_vacuum_eV": {"r²SCAN+rVV10": {"highest_filled": -5.12, "lowest_empty": -3.34}, "HSE06-D3(BJ)": {"highest_filled": -5.29, "lowest_empty": -3.12}}, "dipole_e_Å": 0.2}, {"state": "the arriving gas", "is": "an atom of Cl", "bonded_neighbours_Å": {"Cl161": "none"}, "loewdin_charges_e": {"Cl161": 0.01, "mean of all atoms": 0.01}, "moments_muB": {"molecule": 1.0, "Cl161": 1.0}}, {"state": "the adsorbed complex", "is": "a minimum off the path, the lowest that was found with the gas whole, which may lie at another site", "energy_eV": -1.83, "lengths_Å": {"Cl161–Ge22": 2.29, "Cl161–Ge23": 3.32}, "stiff_vibrations_per_cm": [2052, 2077], "bonded_neighbours_Å": {"Ge22": "Cl161 2.29, Ge10 2.46, Ge6 2.46, Ge38 2.53", "Ge23": "Ge39 2.44, Ge11 2.44, Ge7 2.44, Ge38 2.48", "Cl161": "Ge22 2.29"}, "loewdin_charges_e": {"Ge22": 0.24, "Ge23": 0.04, "Cl161": -0.32, "mean of all atoms": 0.03}, "moments_muB": {"cell": 1.0, "Ge37": 0.38}, "gap_eV": {"r²SCAN+rVV10": 0.64, "HSE06-D3(BJ)": 0.94}, "dipole_e_Å": -0.02, "other_bonds_since_the_reactants": "Ge22–Cl161 formed, and Ge22–Ge37 parted"}, {"state": "the path's start", "is": "no minimum, but the point from which DFT's free relaxation began, as the potential's search placed it", "energy_eV": -0.47, "lengths_Å": {"Cl161–H159": 3.04, "Ge11–H159": 1.54}}, {"state": "the path's end", "is": "a minimum", "energy_eV": -1.67, "lengths_Å": {"Cl161–H159": 1.31, "Ge11–H159": 2.47}, "stiff_vibrations_per_cm": [2053, 2525], "bonded_neighbours_Å": {"Ge11": "Ge23 2.45, Ge27 2.46, Ge12 2.51", "H159": "Cl161 1.31", "Cl161": "H159 1.31"}, "loewdin_charges_e": {"Ge11": -0.02, "H159": 0.23, "Cl161": -0.2, "mean of all atoms": 0.03}, "moments_muB": {"cell": 1.0, "Ge11": 0.47}, "gap_eV": {"r²SCAN+rVV10": 0.79, "HSE06-D3(BJ)": 1.11}, "dipole_e_Å": 0.05}, {"state": "the surface after the step", "is": "a minimum", "stiff_vibrations_per_cm": [2049], "bonded_neighbours_Å": {"Ge11": "Ge23 2.46, Ge27 2.46, Ge12 2.52"}, "loewdin_charges_e": {"Ge11": 0.02, "mean of all atoms": 0.03}, "moments_muB": {"cell": 1.0, "Ge11": 0.54}, "gap_eV": {"r²SCAN+rVV10": 0.89, "HSE06-D3(BJ)": 1.22}, "band_edges_from_the_vacuum_eV": {"r²SCAN+rVV10": {"highest_filled": -4.99, "lowest_empty": -4.1}, "HSE06-D3(BJ)": {"highest_filled": -5.14, "lowest_empty": -3.92}}, "dipole_e_Å": 0.17}, {"state": "the leaving gas", "is": "a molecule of HCl", "lengths_Å": {"Cl161–H159": 1.28}, "stiff_vibrations_per_cm": [2969], "bonded_neighbours_Å": {"H159": "Cl161 1.28", "Cl161": "H159 1.28"}, "loewdin_charges_e": {"H159": 0.28, "Cl161": -0.19, "mean of all atoms": 0.05}, "homo_lumo_gap_eV": {"r²SCAN+rVV10": 7.77, "HSE06-D3(BJ)": 8.29}}]}, "structures": {"about": "Positions in Å of the reacting groups and the atoms that hold them, with the vacuum along +z. The slab is periodic in its plane, so two bonded atoms may be printed a cell apart. The minima and saddles are r²SCAN+rVV10's.", "the path's start": "Ge11 8.74 8.00 15.38; Ge12 11.24 8.00 15.36; Ge23 8.12 6.01 14.09; Ge27 8.12 9.99 14.09; H159 8.21 8.00 16.83; Cl161 8.16 8.04 19.87", "the path's end": "Ge11 8.76 8.00 15.33; Ge12 11.27 8.00 15.33; Ge23 8.10 6.00 14.07; Ge27 8.11 10.01 14.06; H159 7.15 9.00 16.91; Cl161 6.19 9.69 17.48"}, "notes_on_the_results": {"doubts": ["In the adsorbed complex the surface's own atoms have moments of 0.9 μB in all, where they had almost none. So an electron has already passed, or a bond has opened, and any value that counts from that state isn't from the unreacted gas.", "By the adsorbed complex, Ge22–Ge37 parted too. The equation doesn't show that, and the energies include it."]}, "run_times": ["relaxations with the learned potential PET-MAD and D3(BJ) (160 atoms): 31 s on 8 vCPUs (AMD EPYC).", "search for the step's paths with the learned potential PET-MAD and D3(BJ) (161 atoms): 913 s on 16 vCPUs (AMD EPYC).", "r²SCAN+rVV10 relaxation in our DFT code, with the learned potential PET-MAD choosing the steps, 4 runs (159 to 161 atoms): 91 to 1,172 s each on 16 vCPUs (AMD EPYC).", "r²SCAN+rVV10 single point in our DFT code, with a search for lower electronic states, 11 runs (159 to 161 atoms): 205 to 5,302 s each on 16 vCPUs (AMD EPYC, AMD EPYC 9755, Intel Xeon).", "r²SCAN+rVV10 relaxation of a molecule in our DFT code, with the learned potential PET-MAD choosing the steps, 3 runs (1 to 2 atoms): 16 to 79 s each on 8 vCPUs (AMD EPYC, Intel Xeon).", "r²SCAN+rVV10 single point of a molecule in our DFT code, with a search for lower electronic states, 3 runs (1 to 2 atoms): 17 to 112 s each on 8 vCPUs (AMD EPYC, Intel Xeon).", "r²SCAN+rVV10 search for saddles and their ends in our DFT code, with the learned potential PET-MAD choosing the steps (161 atoms): 8,854 s on 16 vCPUs (Intel Xeon).", "rev-vdW-DF2 single point of a molecule in our DFT code, with a search for lower electronic states, 3 runs (1 to 2 atoms): 13 to 89 s each on 8 vCPUs (AMD EPYC, AMD EPYC 9755).", "RPBE single point of a molecule in our DFT code, with a search for lower electronic states, 3 runs (1 to 2 atoms): 8 to 29 s each on 8 vCPUs (AMD EPYC, AMD EPYC 9755, Intel Xeon).", "HSE06-D3(BJ) single point of a molecule in our DFT code, with a search for lower electronic states, 3 runs (1 to 2 atoms): 20 to 28 s each on 8 vCPUs (AMD EPYC, AMD EPYC 9755, Intel Xeon).", "rev-vdW-DF2 single point in our DFT code, with a search for lower electronic states, 2 runs (160 atoms): 126 to 142 s each on 16 vCPUs (AMD EPYC).", "RPBE single point in our DFT code, with a search for lower electronic states, 2 runs (160 atoms): 119 to 141 s each on 16 vCPUs (AMD EPYC).", "HSE06-D3(BJ) single point in our DFT code, with a search for lower electronic states (160 atoms): 40 s on one H200.", "rev-vdW-DF2 single points on 3 structures in our DFT code, with a search for lower electronic states (161 atoms): 1,011 s on 16 vCPUs (AMD EPYC).", "RPBE single points on 3 structures in our DFT code, with a search for lower electronic states (161 atoms): 778 s on 16 vCPUs (AMD EPYC).", "HSE06-D3(BJ) single points on 3 structures in our DFT code, with a search for lower electronic states (161 atoms): 141 s on one H100.", "r²SCAN+rVV10 force constants by finite differences in our DFT code, 5 runs (159 to 161 atoms): 711 to 3,586 s each on 16 vCPUs (AMD EPYC).", "r²SCAN+rVV10 force constants by finite differences in our DFT code, 3 runs (1 to 2 atoms): 50 to 75 s each on 8 vCPUs (AMD EPYC, AMD EPYC 9755, Intel Xeon).", "a run of our DFT code that needed more memory, 7 runs (159 to 161 atoms): 337 to 1,078 s each on 16 vCPUs (AMD EPYC, AMD EPYC 9755, Intel Xeon).", "r²SCAN+rVV10 search for saddles and their ends in our DFT code, with the learned potential PET-MAD choosing the steps (161 atoms): 1,682 s on 32 vCPUs (AMD EPYC).", "r²SCAN+rVV10 relaxation in our DFT code, with the learned potential PET-MAD choosing the steps, 2 runs (159 to 161 atoms): 411 to 419 s each on 32 vCPUs (AMD EPYC).", "HSE06-D3(BJ) single point in our DFT code, with a search for lower electronic states (160 atoms): 37 s on one H100.", "rev-vdW-DF2 single points on 4 structures in our DFT code, with a search for lower electronic states (161 atoms): 3,871 s on 16 vCPUs (Intel Xeon).", "RPBE single points on 4 structures in our DFT code, with a search for lower electronic states (161 atoms): 1,959 s on 16 vCPUs (AMD EPYC 9755).", "HSE06-D3(BJ) single points on 4 structures in our DFT code, with a search for lower electronic states (161 atoms): 158 s on one H100.", "r²SCAN+rVV10 force constants by finite differences in our DFT code, 4 runs (159 to 161 atoms): 1,308 to 2,237 s each on 32 vCPUs (AMD EPYC, Intel Xeon).", "single points of a molecule or a capped cluster in HSE06-D3(BJ), ωB97M-V, r²SCAN+rVV10, in a triple-zeta basis, in our DFT code, 4 runs (39 to 41 atoms): 77 to 202 s each on 16 vCPUs (AMD EPYC, Intel Xeon).", "single points of a molecule or a capped cluster in HSE06-D3(BJ), ωB97M-V, r²SCAN+rVV10, in a triple-zeta basis, in our DFT code, 2 runs (1 to 2 atoms): 4 to 5 s each on 8 vCPUs (AMD EPYC, AMD EPYC 9755)."]}